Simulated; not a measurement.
{"formula": "CsBiVI6", "space_group": "P312", "property": "magnetic ground state among collinear orders", "method": {"name": "r²SCAN+U+rVV10 (U = 1 eV on V)", "program": "dft", "known_error": "On oxides and halides with a U in our tests, it told rightly whether a magnet has a net moment or is an antiferromagnet in 158 of 184, missed measured ordered moments by 0.3 μB on average, and gave an order to 10 of 11 that really have none. Its competing phases and elements may have used any of our builds. Put on one zero, their energies agreed within 0.13 meV per atom in nine of ten, but about one magnetic run in fifty ended in another state."}, "notes": ["The moments are spins alone, and a site's is that within a sphere whose radius is about 0.4 of its atom's shortest bond.", "The values with spin–orbit coupling rest on a further run, with no atom moved and the spins started along c. All the others leave it out.", "In our tests on five chlorides and bromides, the gap in r²SCAN with a U was up to 1.5 eV too narrow.", "With spin–orbit coupling a gap in r²SCAN+U+rVV10 is usually too narrow, so it needn't be nearer the real one than the gap without."], "caution": "Some of these results are doubtful; see the notes after them.", "structure": {"cell": {"a": 7.611, "c": 8.563}, "sites": [["Cs", "1a", 0, 0, 0], ["Bi", "1d", "1/3", "2/3", 0.5], ["V", "1f", "2/3", "1/3", 0.5], ["I", "6l", 0.3722, 0.021, 0.3007]], "relaxed_in": "r²SCAN+U+rVV10 (U = 1 eV on V)", "starting_structure": "a calculated one from the Alexandria database"}, "values": {"magnetic_order": "ferromagnetic", "kind_of_order_is_decided_in_this_method": false, "net_moment_μB_per_formula_unit": 3.0, "magnetisation_T": 0.081, "site_moments_μB": {"V": 2.69}, "with_spin_orbit": {"sizes_of_spin_moments_μB": {"V": 2.69}, "net_spin_moment_μB_per_formula_unit": 3.0}, "without_it_on_the_same_k_points": {"sizes_of_spin_moments_μB": {"V": 2.69}, "net_spin_moment_μB_per_formula_unit": 3.0}, "list_of_orders": [{"order": "spins opposed in 2/3 of the V–V pairs at 7.61 Å and all at 8.56 Å", "energy_meV_per_magnetic_atom": -0.2}, {"order": "spins opposed in 2/3 of the V–V pairs at 7.61 Å and none at 8.56 Å", "energy_meV_per_magnetic_atom": -0.1}, {"order": "spins opposed in none of the V–V pairs at 7.61 Å and all at 8.56 Å", "energy_meV_per_magnetic_atom": 0.0}, {"order": "parallel spins", "energy_meV_per_magnetic_atom": 0}]}, "ground_state": {"method": "r²SCAN+U+rVV10", "program": "dft", "energy_above_hull_meV_per_atom": 65}, "notes_on_the_results": {"notes": ["By their coarse meshes of k-points, the list's energies can be several meV off.", "The magnetic order is undecided, since the lowest states are too close to rank with confidence. One of them has opposed spins and no net moment, and the values are for another. The spins lie 7.6 Å or more apart and hardly couple, so they would be paramagnetic at all but the lowest temperatures.", "No state is clearly lower than this one, of those found from five collinear starts. The list's distances and energies, per V, are from rougher runs with fewer k-points, on the structure relaxed from parallel spins. With the full k-points, and relaxed only where that promised a gain, the best other state lies 0.1 meV per V lower. That is so slight that parallel spins are shown by convention. The gap depends on the order: in r²SCAN+U+rVV10 and on the same k-points, another state, with opposed spins and no net moment, has a gap that is 0.09 eV wider. The list leaves out the state without moments, which lies at +3114."]}}